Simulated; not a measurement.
{"formula": "Pd5InP", "space_group": "P4/mmm", "property": "electric field gradients and quadrupole couplings", "method": {"name": "r²SCAN", "program": "dft", "known_error": "In our tests on 74 crystals, 83 quadrupole couplings of various elements lay typically 10% from the measured ones, and within 25% four times in five, though small ones can be far off."}, "notes": ["The gradients are for atoms at rest. Vzz is the tensor's principal value of largest size. A coupling is the size of eQVzz/h, for the isotope's tabulated quadrupole moment Q (Stone, IAEA, INDC(NDS)-0833, 2021). A site's number counts its element's sites in the structure's order.", "Spin–orbit coupling is left out, which can move the gradients at and beside In. In our tests it moved some heavy elements' by next to nothing, and Bi's in Bi₂Se₃ by over half."], "caution": "Some of these results are doubtful; see the notes after them.", "values": {"sites": {"Pd1": {"Vzz_1e21_V_per_m2": null}, "Pd2": {"Vzz_1e21_V_per_m2": null}, "In": {"Vzz_1e21_V_per_m2": 0.38, "asymmetry": 0.0, "Vzz_axis": "along c", "isotope": "115In", "quadrupole_coupling_size_MHz": 7.13, "highest_NQR_line_MHz": 1.19}, "P": {"Vzz_1e21_V_per_m2": null}}}, "structure": {"cell": {"a": 3.946, "c": 6.97}, "sites": [["Pd", "1a", 0, 0, 0], ["Pd", "4i", 0, 0.5, 0.299], ["In", "1c", 0.5, 0.5, 0], ["P", "1b", 0, 0, 0.5]], "relaxed_in": "r²SCAN", "starting_structure": "a calculated one from the Materials Project"}, "ground_state": {"method": "r²SCAN", "program": "dft", "energy_above_hull_meV_per_atom": 0, "magnetic_order": "none"}, "notes_on_the_results": {"notes": ["In 10²¹ V/m², Vzz comes out as −5.13 (asymmetry 0.00) at Pd1 and −1.3 (asymmetry 0.14) at Pd2. That isn't given as a value, since it's what is left of large parts that cancel, on which our codes have disagreed.", "In 10²¹ V/m², Vzz comes out as +0.13 (asymmetry 0.00) at P. That isn't given as a value, since it changes much with the k-points.", "At In, a coarser mesh of k-points changes the gradient by 11%.", "By Löwdin's projections, In's p orbital along the axis of Vzz holds 0.74 electrons, and the two across it 0.68 each on average. These counts move charge from anions to cations, so they compare only between sites with like neighbours, and to about 0.03 electron. So small an imbalance says little about the gradient."]}, "run_times": {"this_property": ["r²SCAN single point with electric field gradients (7 atoms, 3,600 k-points): 6 s on 16 vCPUs (AMD EPYC).", "r²SCAN single point with electric field gradients (7 atoms, 1,690 k-points): 11 s on 4 vCPUs (AMD EPYC).", "r²SCAN single point (7 atoms, 810 k-points): 8 s on 4 vCPUs (AMD EPYC).", "Together these used 2.9 vCPU-minutes."]}}